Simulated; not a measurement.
{"formula": "FrZnCmSe3", "space_group": "Cmcm", "property": "electric field gradients and quadrupole couplings", "method": {"name": "r²SCAN+rVV10", "program": "dft", "known_error": "In our tests on 74 crystals, none a known magnet or with a U, 83 quadrupole couplings lay typically 10% from the measured ones, but small ones can be far off, and in four salts with nearly degenerate d orbitals Fe's Mössbauer splittings were mostly 1.6 to 3 times too large."}, "notes": ["The gradients are for atoms at rest. Vzz is the tensor's principal value of largest size. A coupling is the size of eQVzz/h, for the isotope's tabulated quadrupole moment Q (Stone, IAEA, INDC(NDS)-0833, 2021). A site's number counts its element's sites in the structure's order.", "Spin–orbit coupling is left out, which can move the gradients at and beside Cm. In our tests it moved some heavy elements' by next to nothing, and Bi's in Bi₂Se₃ by over half.", "We haven't compared a gradient at Fr with measurement, so the known error doesn't cover it.", "The gradients are those of the magnetic state, whose order, uneven filling of the orbitals or slight distortion can give a site a gradient or an asymmetry that the structure's symmetry forbids. Where it makes a site's atoms differ, the largest is given. An NQR line leaves out the hyperfine field of that order, which would split it.", "The remaining notes are on the crystal's structure and ground state.", "Nearly all the compounds of Cm and Fr from which the hull is built are copies of like elements' compounds, so a missing competing phase is likelier than usual.", "The gap in r²SCAN+rVV10 is typically 20 to 30% too narrow, by our tests.", "With spin–orbit coupling a gap in r²SCAN+rVV10 is usually too narrow, so it needn't be nearer the real one than the gap without.", "r²SCAN+rVV10 can choose the wrong magnetic order, or give one to a crystal that really has none."], "caution": "The crystal's structure or ground state is in some doubt; see the notes after the results.", "structure": {"cell": {"a": 4.196, "b": 16.098, "c": 11.111}, "sites": [["Fr", "4c", 0, 0.2604, 0.25], ["Zn", "4c", 0, 0.5412, 0.25], ["Cm", "4a", 0, 0, 0], ["Se", "4c", 0, 0.9482, 0.25], ["Se", "8f", 0, 0.3815, 0.5621]], "relaxed_in": "r²SCAN+rVV10", "starting_structure": "a guess, made by putting other elements into another crystal's structure, with its cell estimated from like compounds, by learned potentials and a fit to DFT's volumes"}, "values": {"sites": {"Fr": {"Vzz_1e21_V_per_m2": 13.3, "asymmetry": 0.58}, "Zn": {"Vzz_1e21_V_per_m2": -4.14, "asymmetry": 0.15, "Vzz_axis": "along c", "isotope": "67Zn", "quadrupole_coupling_size_MHz": 12.2, "highest_NQR_line_MHz": 3.65}, "Cm": {"Vzz_1e21_V_per_m2": null}, "Se1": {"Vzz_1e21_V_per_m2": 12.6, "asymmetry": 0.66}, "Se2": {"Vzz_1e21_V_per_m2": 16.3, "asymmetry": 0.05}}}, "ground_state": {"method": "r²SCAN+rVV10", "program": "dft", "energy_above_hull_meV_per_atom": 0, "magnetic_order": "antiferromagnetic"}, "notes_on_the_results": {"notes": ["In 10²¹ V/m², Vzz comes out as +11.7 (asymmetry 0.30) at Cm. That isn't given as a value, since the f shell may be partly filled, and this calculation can't be relied on for which of its orbitals are filled.", "The remaining notes are on the crystal's structure and ground state.", "The ground state's band edges weren't searched for again with spin–orbit coupling, so its gap with that may be too wide."]}, "run_times": {"this_property": ["r²SCAN+rVV10 single point with electric field gradients (24 atoms, 72 k-points, spin-polarised): 3.8 min on 16 vCPUs (Intel Xeon)."]}}